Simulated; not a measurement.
{"formula": "Sr9Cu2Zn4O14", "space_group": "C2/m", "property": "Seebeck coefficient against doping and temperature", "of": {"carriers": "electrons"}, "method": {"name": "Boltzmann equation at a constant relaxation time, on HSE06's bands with spin–orbit coupling, as our own script fitted them to its levels and r²SCAN's", "program": "The DFT code and BoltzTraP2 26.3.1", "known_error": "In our only tests with gaps over 1 eV in r²SCAN, on three oxides and TiCoSb, whose gaps reach 2.2 eV, it fell short of all 14 measured coefficients, typically by a third."}, "notes": ["BoltzTraP2 interpolated the bands from 74 k-points that symmetry leaves distinct, and misses further points near the edges by about 5 meV.", "Each mass is that of one parabolic band with as many electrons and the same conductivity or Seebeck coefficient.", "While one sign of carrier conducts, the coefficient depends on how the relaxation time changes with energy, and not on its length. The second set of values has scattering in proportion to the density of states, which in doped crystals missed measurements by more, nearly always falling short, and sometimes had the wrong sign.", "The highest power factor is sought among the dopings of 10¹⁷ to 10²¹ per cm³ that give the coefficient the carriers' own sign, and leave the Fermi level within 0.5 eV of the gap.", "Doping only moves the Fermi level in the static crystal's bands, which is crude at 10²¹ per cm³. Phonon drag and polarons are left out, and whether the crystal can be so doped or so heated isn't calculated.", "The remaining notes are on the crystal's structure and ground state.", "r²SCAN binds monovalent Cu in oxides too weakly against divalent Cu and the metal, by about 0.1 eV for each Cu atom in our test against measurement. So it makes Cu₂O unstable against CuO and Cu, though the real one is stable.", "r²SCAN puts Cu's and Ag's filled d levels too high, so such a compound's gap is typically 0.8 to 1.5 eV too narrow, and can close."], "caution": "Some of these results are doubtful; see the notes after them.", "structure": {"cell": {"a": 22.109, "b": 3.614, "c": 11.298, "beta": 98.62}, "sites": [["Sr", "2a", 0, 0, 0], ["Sr", "4i", 0.0096, 0, 0.3087], ["Sr", "4i", 0.1866, 0, 0.3977], ["Sr", "4i", 0.1862, 0, 0.7251], ["Sr", "4i", 0.1934, 0, 0.0703], ["Cu", "4i", 0.3933, 0, 0.1238], ["Zn", "4i", 0.3899, 0, 0.7972], ["Zn", "4i", 0.3975, 0, 0.4616], ["O", "4i", 0.0811, 0, 0.5906], ["O", "4i", 0.0936, 0, 0.1437], ["O", "4i", 0.2974, 0, 0.7689], ["O", "4i", 0.3033, 0, 0.4297], ["O", "4i", 0.3095, 0, 0.0986], ["O", "4i", 0.4114, 0, 0.6355], ["O", "4i", 0.4748, 0, 0.1497]], "relaxed_in": "r²SCAN", "starting_structure": "a measured one from the Crystallography Open Database"}, "values": {"net_doping_per_cm3": [1e+18, 1e+19, 1e+20, 1e+21], "seebeck_coefficient_microvolt_per_K": {"300 K": [-442, -250, -91, null], "600 K": [-530, -333, -147, null], "900 K": [-573, -375, -182, null]}, "seebeck_coefficient_with_scattering_by_density_of_states_microvolt_per_K": {"300 K": [-382, -194, -65, null], "600 K": [-482, -288, -119, null], "900 K": [-538, -341, -158, null]}, "seebeck_coefficient_by_axis_microvolt_per_K": {"best conducting": {"300 K": [-448, -256, -98, null], "600 K": [-540, -344, -159, null], "900 K": [-588, -390, -198, null]}, "second": {"300 K": [-442, -249, -90, null], "600 K": [-524, -327, -138, null], "900 K": [-557, -359, -161, null]}, "third": {"300 K": [-409, -213, -29, null], "600 K": [-465, -267, -68, null], "900 K": [-497, -299, -99, null]}}, "conductivity_over_relaxation_time_1e18_per_ohm_m_s": {"300 K": [0.049, 0.49, 4.4, null], "600 K": [0.045, 0.44, 4.2, null], "900 K": [0.041, 0.41, 3.9, null]}, "conductivity_over_relaxation_time_by_axis_1e18_per_ohm_m_s": {"best conducting": {"300 K": [0.077, 0.77, 7.4, null], "600 K": [0.075, 0.74, 7.3, null], "900 K": [0.073, 0.73, 7.1, null]}, "second": {"300 K": [0.058, 0.57, 5.2, null], "600 K": [0.051, 0.51, 4.7, null], "900 K": [0.045, 0.45, 4.1, null]}, "third": {"300 K": [0.013, 0.12, 0.66, null], "600 K": [0.0079, 0.076, 0.48, null], "900 K": [0.0052, 0.05, 0.35, null]}}, "fermi_level_above_the_conduction_band_bottom_eV": {"300 K": [-0.07, 0.0, 0.1, null], "600 K": [-0.19, -0.07, 0.08, null], "900 K": [-0.34, -0.16, 0.05, null]}, "conductivity_mass_in_electron_masses": {"300 K": [0.57, 0.58, 0.64, null], "600 K": [0.63, 0.64, 0.68, null], "900 K": [0.69, 0.69, 0.73, null]}, "seebeck_mass_in_electron_masses": {"300 K": [0.67, 0.68, 0.7, null], "600 K": [0.66, 0.66, 0.64, null], "900 K": [0.62, 0.61, 0.59, null]}, "highest_power_factor_over_relaxation_time_1e10_W_per_m_K2_s": {"300 K": 4.1, "600 K": 9.1, "900 K": 13}, "doping_at_that_power_factor_per_cm3": {"300 K": 5e+19, "600 K": 8e+19, "900 K": 1e+20}, "seebeck_coefficient_at_that_power_factor_microvolt_per_K": {"300 K": -137, "600 K": -162, "900 K": -172}, "gap_of_these_bands_eV": 3.61}, "ground_state": {"method": "r²SCAN", "program": "dft", "energy_above_hull_meV_per_atom": 2, "magnetic_order": "none"}, "notes_on_the_results": {"notes": ["The bands are r²SCAN's, corrected by a fit to HSE06's own levels at 48 k-points. Near the edges the fit misses a point that is left out of it by about 16 meV, on average.", "The bands have a gap of 3.61 eV, against a gap of 2.32 eV in r²SCAN with spin–orbit coupling.", "Within 0.3 eV of their bottom, the conduction bands have minima at Γ (one valley). Near the valence band's top the fit misses one of HSE06's own levels by 38 meV.", "A null Seebeck coefficient at one doping is where the Fermi level would lie over 0.5 eV beyond the gap, which wasn't calculated.", "The values without an axis are for grains of all orientations side by side. In so low a symmetry the axes are the conductivity's principal ones, which are found anew at each doping and temperature. It can conduct under 5% as well along the third as it does at best, so the coefficient there is of little use."]}, "run_times": {"this_property": ["r²SCAN+SOC single point with band energies, 4 runs (29 atoms, 40 k-points): from 34 s (bands at 6 k-points) to 84 s (bands at 58 k-points) on 16 vCPUs (AMD EPYC), summing to 3.6 min.", "Gaussian-process model of a hybrid's correction to the bands, 4 runs: 1 to 2 s each on 4 vCPUs (AMD EPYC), summing to 7 s.", "HSE06+SOC single point with band energies, 7 runs (29 atoms, 10 k-points, bands at 6 k-points, light settings): 89 s to 1.9 min each on 32 vCPUs (AMD EPYC), summing to 12 min.", "BoltzTraP2, band interpolation and Boltzmann transport (29 atoms, 22 bands, 74 irreducible k-points): 4 s on 4 vCPUs (AMD EPYC).", "BoltzTraP2, band interpolation and search for valleys (29 atoms, 22 bands, 74 irreducible k-points): 2 s on 4 vCPUs (AMD EPYC).", "Together these used 7.1 vCPU-hours."]}}